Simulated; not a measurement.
{"formula": "Ca2ZnF6", "space_group": "P2_1/c", "property": "electronic permittivity and Born charges", "method": {"name": "HSE06 perturbation theory, with the ions held, on the structure from r²SCAN", "program": "dft", "known_error": "In our tests of HSE06 on 19 crystals without moments, the electronic permittivity was typically 2% from the measured one, and at worst 35% too low."}, "notes": ["The indices and the reflectance, at normal incidence, hold well below the gap and above the vibrations, and the polarisability is by Clausius and Mossotti's relation. A single permittivity is a mean over directions, and the single index and the reflectance follow from the mean electronic permittivity. The principal indices are listed lowest first, and the birefringence is their spread.", "Tensors have x along a and y in the plane of a and b, and a Born tensor is that of the atom at its site's listed position, with a row for each direction of the field. An element's sites are numbered in the structure's order.", "The structure's stability wasn't tested in HSE06.", "The remaining notes are on the crystal's structure and ground state.", "The gap of a halide in r²SCAN is typically 25 to 35% too narrow, by our tests."], "values": {"electronic_permittivity": 2.08, "refractive_index": 1.44, "principal_refractive_indices": [1.432, 1.446, 1.453], "birefringence": 0.021, "reflectance_below_the_gap": 0.033, "electronic_polarisability_Å3_per_formula_unit": 7.84, "electronic_permittivity_tensor": [[2.11, 0, 0.02], [0, 2.09, 0], [0.02, 0, 2.06]], "born_charges_e": [{"site": "Ca", "mean": 2.33, "tensor": [[2.38, -0.03, 0.05], [0.01, 2.42, -0.05], [0.01, -0.12, 2.2]]}, {"site": "Zn", "mean": 2.11, "tensor": [[2.18, -0.06, 0.02], [-0.12, 2.01, 0.02], [0.11, -0.08, 2.13]]}, {"site": "F1", "mean": -1.12, "tensor": [[-1.2, -0.24, 0.14], [-0.25, -1.08, -0.18], [0.12, -0.17, -1.07]]}, {"site": "F2", "mean": -1.14, "tensor": [[-1.06, -0.04, -0.19], [-0.02, -1.34, 0.26], [-0.18, 0.27, -1.03]]}, {"site": "F3", "mean": -1.13, "tensor": [[-1.21, 0.04, -0.01], [0.02, -1.01, -0.09], [0, -0.06, -1.16]]}]}, "structure": {"cell": {"a": 5.456, "b": 5.793, "c": 8.961, "beta": 119.14}, "sites": [["Ca", "4e", 0.3095, 0.0907, 0.767], ["Zn", "2a", 0, 0, 0], ["F", "4e", 0.0593, 0.083, 0.2282], ["F", "4e", 0.2621, 0.7176, 0.0989], ["F", "4e", 0.355, 0.1728, 0.0538]], "relaxed_in": "r²SCAN", "starting_structure": "a calculated one from the Alexandria database"}, "ground_state": {"method": "r²SCAN", "program": "dft", "energy_above_hull_meV_per_atom": 76, "magnetic_order": "none"}, "run_times": {"this_property": ["HSE06 single point (18 atoms, 12 k-points): 9 s on 16 vCPUs (Intel Xeon).", "HSE06 DFPT permittivity and Born charges with their ground state (18 atoms, 12 k-points, further k-points of its own for the field's response): 44 s on 16 vCPUs (Intel Xeon).", "Together these used 14 vCPU-minutes."]}}